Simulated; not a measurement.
{"formula": "Rb3AuBr6", "space_group": "Immm", "property": "effective masses", "method": {"name": "r²SCAN+rVV10 without spin–orbit coupling or phonons, as the bare bands' conductivity masses, averaged over each edge's carriers at 300 K", "program": "The DFT code and BoltzTraP2 26.3.1"}, "notes": ["A carrier's mass is the harmonic mean over directions.", "The distance to the next band is the least at one k-point, among the states within 0.1 eV of the edge.", "Spin–orbit coupling on its heavy atoms can change the masses markedly.", "Coordinates of k are in the reciprocal axes of the conventional cell."], "caution": "Some of these results are doubtful; see the notes after them.", "structure": {"cell": {"a": 4.85, "b": 7.315, "c": 19.576}, "sites": [["Rb", "2a", 0, 0, 0], ["Rb", "4j", 0.5, 0, 0.3071], ["Au", "2c", 0.5, 0.5, 0], ["Br", "4i", 0, 0, 0.1908], ["Br", "8l", 0, 0.2365, 0.411]], "relaxed_in": "r²SCAN+rVV10", "starting_structure": "a calculated one from the Alexandria database"}, "values": {"electron_mass_mₑ": 1.5, "electron_masses_by_direction_mₑ": {"along b": 0.77, "along a": 1.6, "along c": 20}, "electron_density_of_states_mass_mₑ": 2.6, "effective_density_of_conduction_states_at_300_K_per_cm3": 1e+20, "conduction_bottom_at": "near k = (0, 0.53, 0)", "distance_to_the_next_conduction_band_eV": 3.33, "hole_mass_mₑ": 3.5, "hole_masses_by_direction_mₑ": {"along a": 2.1, "along c": 4.5, "along b": 7.1}, "hole_density_of_states_mass_mₑ": 3.5, "effective_density_of_valence_states_at_300_K_per_cm3": 1.7e+20, "valence_top_at": "zone-boundary point k = (0, 0, 1)", "distance_to_the_next_valence_band_eV": 0.0}, "ground_state": {"method": "r²SCAN+rVV10", "program": "dft", "energy_above_hull_meV_per_atom": 23, "magnetic_order": "none"}, "notes_on_the_results": {"notes": ["The remaining notes are on the crystal's structure and ground state.", "The crystal's relaxation began in space group P2_1/c with 20 atoms in the primitive cell, and ended within 0.03 Å of the higher symmetry of space group Immm.", "Learned potentials relaxed some other structures of this formula and put them higher, and DFT didn't calculate them, so one may still be lower.", "In our tests on compounds of Rh, Ir, Pd, Pt or Au with oxygen or a halogen, so narrow a gap in r²SCAN+rVV10 was typically 45 to 65% narrower than HSE06's, which may itself be too wide."], "on_the_method": {"known_error": "We have no test on bands as narrow as its holes', whose masses depend strongly on the functional, and whose real carriers often hop as small polarons."}}, "run_times": {"this_property": ["r²SCAN+rVV10 single point with band energies, 5 runs (10 atoms, 36 k-points): from 5 s (bands at 160 k-points) to 9 s (bands at 320 k-points) on 16 vCPUs, summing to 34 s.", "BoltzTraP2, band interpolation and Boltzmann transport (10 atoms, 7 bands, 389 irreducible k-points): 4 s on 4 vCPUs (Intel Xeon).", "Together these used 9.3 vCPU-minutes."]}}